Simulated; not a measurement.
{"formula": "La2Cu3AuGa4", "space_group": "P-4m2", "property": "electric field gradients and quadrupole couplings", "method": {"name": "r²SCAN", "program": "dft", "known_error": "These runs use's own PAW data, which differ from the ground state's."}, "notes": ["The gradients are for atoms at rest. Vzz is the tensor's principal value of largest size. A coupling is the size of eQVzz/h, for the isotope's tabulated quadrupole moment Q (Stone, IAEA, INDC(NDS)-0833, 2021). A site's number counts its element's sites in the structure's order.", "Spin–orbit coupling is left out, which can move the gradients at and beside Au. In our tests it moved some heavy elements' by next to nothing, and Bi's in Bi₂Se₃ by over half."], "structure": {"cell": {"a": 4.308, "c": 10.195}, "sites": [["La", "2g", 0, 0.5, 0.2536], ["Cu", "1a", 0, 0, 0], ["Cu", "2g", 0, 0.5, 0.6239], ["Au", "1b", 0.5, 0.5, 0], ["Ga", "1c", 0.5, 0.5, 0.5], ["Ga", "1d", 0, 0, 0.5], ["Ga", "2g", 0, 0.5, 0.863]], "relaxed_in": "r²SCAN", "starting_structure": "a calculated one from the Alexandria database"}, "values": {"sites": {"La": {"Vzz_1e21_V_per_m2": 4.5, "asymmetry": 0.07, "isotope": "139La", "quadrupole_coupling_size_MHz": 22.4, "highest_NQR_line_MHz": 4.8}, "Cu1": {"Vzz_1e21_V_per_m2": -0.45, "asymmetry": 0.0, "isotope": "63Cu", "quadrupole_coupling_size_MHz": 2.41, "highest_NQR_line_MHz": 1.2}, "Cu2": {"Vzz_1e21_V_per_m2": 0.37, "asymmetry": 0.44, "isotope": "63Cu", "quadrupole_coupling_size_MHz": 1.98, "highest_NQR_line_MHz": 1.02}, "Au": {"Vzz_1e21_V_per_m2": -5.59, "asymmetry": 0.0, "Vzz_axis": "along c", "isotope": "197Au", "quadrupole_coupling_size_MHz": 74.0, "highest_NQR_line_MHz": 37.0}, "Ga1": {"Vzz_1e21_V_per_m2": -4.93, "asymmetry": 0.0, "isotope": "69Ga", "quadrupole_coupling_size_MHz": 20.4, "highest_NQR_line_MHz": 10.2}, "Ga2": {"Vzz_1e21_V_per_m2": -4.96, "asymmetry": 0.0, "isotope": "69Ga", "quadrupole_coupling_size_MHz": 20.5, "highest_NQR_line_MHz": 10.3}, "Ga3": {"Vzz_1e21_V_per_m2": -0.6, "asymmetry": 0.27, "isotope": "69Ga", "quadrupole_coupling_size_MHz": 2.46, "highest_NQR_line_MHz": 1.25}}}, "ground_state": {"method": "r²SCAN", "program": "dft", "energy_above_hull_meV_per_atom": 35, "magnetic_order": "none"}, "notes_on_the_results": {"notes": ["By Löwdin's projections in the DFT code, Au's d orbitals hold 9.55 electrons, and dxy + dx²−y² − (dxz + dyz)/2 − dz² is +0.02, with z along the axis of Vzz. These counts move charge from anions to cations, so they compare only between sites with like neighbours, and to about 0.03 electron. A positive imbalance makes Vzz more positive, but uneven p orbitals, which aren't counted, often outweigh it.", "The gradient at Au is less sure than the known error says. Those of linear gold(I) were 11 to 38% too small, and those of square-planar gold(III) up to 1.9 mm/s off, most of all where the measured one is near zero.", "At La, Cu1, Cu2, Ga1, Ga2 and Ga3, a coarser mesh of k-points may change the gradient by up to a quarter, or by 0.04 × 10²¹ V/m² where it is small."]}, "run_times": {"this_property": ["r²SCAN single point with electric field gradients (10 atoms, 2,048 k-points): 5.4 min on 4 vCPUs (Intel Xeon).", "r²SCAN single point with electric field gradients on a coarser k-mesh as a check (10 atoms, 968 k-points): 69 s on 4 vCPUs (Intel Xeon).", "r²SCAN single point (10 atoms, 486 k-points): 61 s on 4 vCPUs (AMD EPYC).", "Together these used 30 vCPU-minutes."]}}